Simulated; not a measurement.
{"formula": "Y3VO6", "space_group": "R-3", "property": "surface energy and band edges", "of": {"face": "(1 0 -1 1)", "termination": "half a plane of V, with YO2 at 0.48 Å beneath it as cut"}, "method": {"name": "r²SCAN+U (U = 1 eV on V) on a slab", "program": "dft"}, "notes": ["The cut leaves half of one plane on each side, and a face that ends in a whole plane can have very different values.", "The cut breaks 14.3 Y–O (2.22 to 2.31 Å) and 7.1 V–O (2.08 Å) bonds per nm², for the two new faces together.", "In the slab, the orbitals that have a U started from the crystal's own filling. The free atoms were slightly shaken. The outer ions' other fillings weren't searched, and one may lie lower.", "The slab is bare and stoichiometric. A learned potential (PET-OMat) chose its cut and starting positions, from which r²SCAN+U relaxed it.", "The remaining notes are on the crystal's structure and ground state.", "In our tests on oxides, the gap in r²SCAN with a U missed measured ones by 0.5 eV on average, and was about as often too wide as too narrow.", "r²SCAN+U can choose the wrong magnetic order, or give one to a crystal that really has none."], "caution": "Some of these results are doubtful; see the notes after them.", "structure": {"cell": {"a": 9.382, "c": 10.703}, "sites": [["Y", "18f", 0.0426, 0.2679, 0.2019], ["V", "3a", 0, 0, 0], ["V", "3b", 0, 0, 0.5], ["O", "18f", 0.0278, 0.1847, 0.8849], ["O", "18f", 0.028, 0.2038, 0.4027]], "relaxed_in": "r²SCAN+U (U = 1 eV on V)", "starting_structure": "a calculated one from the Alexandria database", "slab": {"atoms": 80, "thickness_A": 12.9, "surface_cell": {"a": 8.96, "b": 9.38, "gamma": 90.0}}}, "values": {"surface_energy_J_per_m2": null, "ionisation_energy_eV": null, "electron_affinity_eV": null}, "ground_state": {"method": "r²SCAN+U", "program": "dft", "energy_above_hull_meV_per_atom": 22, "magnetic_order": "ferromagnetic", "kind_of_order_is_decided_in_this_method": false}, "notes_on_the_results": {"notes": ["The slab, or the cell that it's set against, may not have kept the crystal's state of spins and orbitals. So its figures are unreliable, and none is given as a value.", "The remaining notes are on the crystal's structure and ground state.", "The magnetic order is undecided, since the lowest states are too close to rank with confidence."], "on_the_method": {"known_error": "None applies, since it gives no value."}}, "run_times": {"this_property": ["The learned potential PET-OMat, first guess at the structure, which DFT may not use (20 atoms): 12 s on 4 vCPUs (AMD EPYC).", "The learned potential PET-OMat, screening and relaxations of candidate slabs, 6 runs: from 9 s (at most 96 atoms) to 7.4 min (at most 200 atoms, 3 faces) on 16 vCPUs, summing to 20 min.", "r²SCAN+U relaxation in a fixed cell, 8 runs (spin-polarised): from 40 s (20 atoms, 48 k-points, 5 steps) to 9.0 min (100 atoms, 12 k-points, cell with vacuum, 7 steps) on 16 vCPUs (AMD EPYC), summing to 31 min.", "r²SCAN+U single point, 2 runs (20 atoms, spin-polarised): 17 s (4×4×4 k-mesh) and 31 s (48 k-points) on 4 vCPUs (AMD EPYC).", "r²SCAN+U single point, 16 runs (spin-polarised): from 21 s (20 atoms, 72 k-points) to 18 min (60 atoms, 81 k-points, cell with vacuum) on 16 vCPUs (AMD EPYC), summing to 75 min.", "r²SCAN+U single point with band energies (100 atoms, 20 k-points, bands at 20 k-points, spin-polarised, cell with vacuum): 10 min on 16 vCPUs (AMD EPYC).", "r²SCAN+U single point with band energies (20 atoms, 32 k-points, bands at 1 k-point, spin-polarised): 11 s on 4 vCPUs (AMD EPYC).", "HSE06 single point with band energies, 2 runs (20 atoms, 32 k-points, bands at 1 k-point, spin-polarised): 74 to 84 s each on 16 vCPUs (AMD EPYC).", "PBEsol+U single point, 2 runs (20 atoms, 3×3×3 k-mesh, spin-polarised): 10 s each on 4 vCPUs (Intel Xeon).", "PBEsol+U search for the lowest filling of the orbitals (20 atoms, 3×3×3 k-mesh, spin-polarised, light settings): 4.1 min on 4 vCPUs (AMD EPYC 7R43).", "HSE06 single point, unfinished (60 atoms, 6 k-points, spin-polarised, cell with vacuum): 20 h on 16 vCPUs (AMD EPYC).", "Together these used 357 vCPU-hours.", "These runs were for 5 cuts of its faces together."]}}